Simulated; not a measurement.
{"formula": "InCrSe3", "space_group": "P2_1/m", "property": "effective masses", "method": {"name": "r²SCAN+rVV10 without spin–orbit coupling or phonons, as the bare bands' conductivity masses, averaged over each edge's carriers at 300 K", "program": "The DFT code and BoltzTraP2 26.3.1", "known_error": "We have no test on magnets, whose masses depend strongly on the functional."}, "notes": ["The layers lie in the ab plane.", "A carrier's mass is the harmonic mean over directions.", "The distance to the next band is the least at one k-point, among the states within 0.1 eV of the edge.", "Spin–orbit coupling on its heavy atoms can change the masses markedly.", "The moments are held in their order, which a real crystal may have lost at 300 K. Another order, even of nearly the same energy, can halve or double a heavy mass.", "The remaining notes are on the crystal's structure and ground state.", "Without a U, the gap in r²SCAN+rVV10 of a compound with moments on an open d shell can be several times too narrow.", "r²SCAN+rVV10 can choose the wrong magnetic order, or give one to a crystal that really has none."], "caution": "The crystal's structure or ground state is in some doubt; see the notes after the results.", "structure": {"cell": {"a": 6.71, "b": 3.798, "c": 9.084, "beta": 89.42}, "sites": [["In", "2e", 0.0905, 0.25, 0.2735], ["Cr", "2e", 0.4185, 0.25, 0.6616], ["Se", "2e", 0.1233, 0.25, 0.8373], ["Se", "2e", 0.4536, 0.25, 0.1804], ["Se", "2e", 0.7362, 0.25, 0.4994]], "relaxed_in": "r²SCAN+rVV10", "starting_structure": "a calculated one from the Alexandria database"}, "values": {"electron_mass_mₑ": 0.73, "electron_masses_by_direction_mₑ": {"along [101]": 0.5, "along b": 0.53, "at 19° from [10−1]": 5.4}, "electron_mass_within_layers_mₑ": 0.74, "electron_density_of_states_mass_mₑ": 1.6, "effective_density_of_conduction_states_at_300_K_per_cm3": 5.1e+19, "distance_to_the_next_conduction_band_of_its_spin_eV": 0.0, "hole_mass_mₑ": 0.7, "hole_masses_by_direction_mₑ": {"normal to the ab plane": 0.31, "along b": 1.5, "along a": 2.7}, "hole_mass_within_layers_mₑ": 1.9, "hole_density_of_states_mass_mₑ": 1.3, "effective_density_of_valence_states_at_300_K_per_cm3": 3.5e+19, "distance_to_the_next_valence_band_of_its_spin_eV": 0.26}, "ground_state": {"method": "r²SCAN+rVV10", "program": "dft", "energy_above_hull_meV_per_atom": 46, "magnetic_order": "antiferromagnetic"}, "notes_on_the_results": {"notes": ["The magnetic cell is twice as large as the crystal's primitive cell. That folds the bands, so the next band can be the same one, brought from another wavevector.", "The remaining notes are on the crystal's structure and ground state.", "Another structure of this formula, one built by analogy with a form of GaCrSe₃, in space group Pnma, lies 15 meV per atom below the crystal."]}, "run_times": {"this_property": ["r²SCAN+rVV10 single point with band energies, 7 runs (20 atoms, 80 k-points, spin-polarised): from 17 s (bands at 2 k-points) to 2.4 min (bands at 320 k-points) on 16 vCPUs (AMD EPYC), summing to 9.7 min.", "BoltzTraP2, band interpolation and Boltzmann transport (20 atoms, 16 bands, 777 irreducible k-points): 19 s on 4 vCPUs (AMD EPYC).", "Together these used 2.6 vCPU-hours."]}}